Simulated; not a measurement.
{"formula": "Co3Ge", "space_group": "Fm-3m", "property": "relaxed structure and formation energy", "method": {"name": "r²SCAN", "program": "dft", "known_error": "On magnetic metals in our tests, it missed measured formation enthalpies by 0.08 eV per atom and volumes by 2% on average. Its competing phases and elements may have used any of our builds. Put on one zero, their energies agreed within 0.13 meV per atom in nine of ten, but about one magnetic run in fifty ended in another state."}, "notes": ["A learned potential took the relaxation's first steps, and DFT finished it. No distortion of lower symmetry was looked for, except any that an order of spins or orbitals brings, so the crystal may be unstable against one.", "The hull is built from a list of measured and predicted phases of these elements, in the same method. Most of those were relaxed by a learned potential and then loosely by DFT, which in a few left the potential's cell as it was.", "In our tests the cohesive energies of 22 transition metals missed by 0.4 eV per atom on average, and a compound carries its elements' errors in proportion.", "The states at the Fermi level are averaged over about 0.1 eV.", "A label such as Co1 counts that element's sites, in the structure's order.", "The formation energy is relative to ferromagnetic fcc Co (lower in r²SCAN than its usual form) and diamond Ge.", "r²SCAN puts the magnetic metals Cr, Fe and Co too low in energy beside many of their compounds, so one that has been made can seem unstable, most of all where that element is among its competing phases. In our tests, the formation energies of CoSb, Co₂P, Zr₂Co, HfCo₂, FeGe, FeSi and Cr₃Si lay about 0.1 to 0.2 eV per atom above measured ones, but those of Pt's alloys with Cr or Fe (CrPt₃, FePt, FePt₃ and Fe₃Pt) lay about as far below.", "r²SCAN can give a metal moments that are too large, or that the real one lacks, and can choose the wrong order."], "structure": {"cell": {"a": 5.652}, "sites": [["Co", "4a", 0, 0, 0], ["Co", "8c", 0.25, 0.25, 0.25], ["Ge", "4b", 0.5, 0.5, 0.5]], "relaxed_in": "r²SCAN", "before_relaxation": {"source": "a calculated one from the Open Quantum Materials Database", "space_group": "Fm-3m", "cell": {"a": 5.69}, "sites": [["Co", "4a", 0, 0, 0], ["Co", "8c", 0.25, 0.25, 0.25], ["Ge", "4b", 0.5, 0.5, 0.5]]}}, "values": {"formation_energy_eV_per_atom": -0.018, "energy_above_hull_meV_per_atom": 34, "cohesive_energy_eV_per_atom": 4.53, "band_gap_eV": 0.0, "states_at_fermi_level_per_eV_per_atom": 0.74, "unenhanced_sommerfeld_coefficient_mJ_per_K2_per_mol_of_atoms": 1.74, "density_g_per_cm3": 9.18, "volume_Å3_per_atom": 11.29, "magnetic_order": "ferromagnetic", "kind_of_order_is_decided_in_this_method": true, "net_moment_μB_per_formula_unit": 4.44, "dimensions_of_bonding": 3, "is_polar": false, "nearest_neighbours_Å": {"Co–Co": 2.45, "Co–Ge": 2.45}, "neighbours": {"Co1": "8 Co at 2.45 Å and 6 Ge at 2.83 Å", "Co2": "10 Co (4 at 2.45 and 6 at 2.83 Å) and 4 Ge at 2.45 Å", "Ge": "14 Co (8 at 2.45 and 6 at 2.83 Å)"}, "shortest_distances_of_other_pairs_Å": {"Ge–Ge": 4.0}, "lowest_mixture_of_other_formulas": [{"formula": "CoGe", "space_group": "Pnma", "share_of_atoms": 0.5, "formation_energy_eV_per_atom": -0.104, "structure_is_by_analogy": true}, {"formula": "Co", "share_of_atoms": 0.5}], "energy_above_that_mixture_meV_per_atom": 34}, "notes_on_the_results": {"notes": ["Learned potentials relaxed some other structures of this formula and put them higher, and DFT didn't calculate them, so one may still be lower. The nearest are in space groups Cmcm, Pm-3m and P6_3/mmc, and are estimated to lie about 20, 65 and 85 meV per atom higher.", "The relaxed crystal is itself among the listed phases, one built by analogy with a form of Fe₃Ge."]}, "run_times": {"relaxation_and_ground_state": ["The learned potential PET-OMat, first guess at the structure, which DFT may not use (4 atoms): 10 s on 4 vCPUs (AMD EPYC).", "r²SCAN single point, 10 runs: from 5 s (4 atoms, 6×6×6 k-mesh, spin-polarised) to 19 s (8 atoms, 864 k-points, spin-polarised) on 4 vCPUs (AMD EPYC), summing to 1.8 min.", "r²SCAN single point, 2 runs (16 atoms, spin-polarised): 14 s (256 k-points, light settings) and 25 s (490 k-points) on 16 vCPUs (AMD EPYC).", "r²SCAN relaxation (4 atoms, 1,024 k-points, spin-polarised, 7 steps): 9 s on 4 vCPUs (AMD EPYC).", "r²SCAN relaxation, 5 runs (spin-polarised): from 9 s (4 atoms, 17×17×17 k-mesh, 5 steps) to 44 s (16 atoms, 210 k-points, 11 steps) on 16 vCPUs (AMD EPYC), summing to 90 s.", "r²SCAN single point with band energies (4 atoms, 17×17×17 k-mesh, bands at 177 k-points, spin-polarised): 16 s on 4 vCPUs (AMD EPYC).", "Together these used 44 vCPU-minutes."]}}